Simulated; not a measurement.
{"formula": "GaAl2Ge", "space_group": "R3m", "property": "plasma frequency and Fermi velocity", "method": {"name": "r²SCAN", "program": "The DFT code and BoltzTraP2 26.3.1", "known_error": "In our tests on 28 metals, its plasma frequencies missed the measured ones by 13% in the median and were mostly too high, most of all in the magnets Fe and FeSn, at 1.7 and 2.6 times the measured."}, "notes": ["BoltzTraP2 interpolated the bands from 264 irreducible k-points. The sums over the Fermi surface are at 300 K, without spin–orbit coupling. The plasma frequency is Drude's, unscreened. All electrons are taken to have one mean free path λ, which isn't calculated. Correlations that make electrons heavier are left out."], "structure": {"cell": {"a": 4.001, "c": 16.311}, "sites": [["Ga", "3a", 0, 0, 0], ["Al", "3a", 0, 0, 0.4149], ["Al", "3a", 0, 0, 0.5846], ["Ge", "3a", 0, 0, 0.8383]], "relaxed_in": "r²SCAN", "starting_structure": "a calculated one from the Alexandria database"}, "values": {"plasma_frequency_eV": 6.75, "rms_fermi_velocity_1e5_m_per_s": 12.0, "resistivity_times_mean_free_path_1e-16_ohm_m2": 13.4, "lowest_plasma_frequency_eV": 6.34, "highest_plasma_frequency_eV": 6.94, "resistivity_times_mean_free_path_along_best_axis_1e-16_ohm_m2": 12.9, "resistivity_times_mean_free_path_along_worst_axis_1e-16_ohm_m2": 14.6}, "ground_state": {"method": "r²SCAN", "program": "dft", "energy_above_hull_meV_per_atom": 112, "magnetic_order": "none"}, "notes_on_the_results": {"notes": ["The plasma frequency is 6.94 eV in the ab plane and 6.34 along c, with a root mean square of 6.75. On their own k-mesh, these sums have 0.23 states per eV and atom at the Fermi level.", "The resistivity times λ is 12.9 × 10⁻¹⁶ Ω m² in the ab plane and 14.6 along c, with a harmonic mean of 13.4."]}, "run_times": {"this_property": ["r²SCAN single point with band energies, 3 runs (4 atoms, 675 k-points): from 10 s (bands at 133 k-points) to 12 s (bands at 320 k-points) on 4 vCPUs (AMD EPYC), summing to 32 s.", "BoltzTraP2, band interpolation and Boltzmann transport, 2 runs (4 atoms, 3 bands): 11 s (133 irreducible k-points) and 11 s (264 irreducible k-points) on 4 vCPUs (AMD EPYC).", "Together these used 3.6 vCPU-minutes."]}}